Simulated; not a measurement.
{"series": "Core levels after a step on several surfaces: AlBr₃ monomer binds at X–H and loses Br as HBr", "what_changes": "the surface", "about": "These values are gathered from the members' own records, and the series may have further members that aren't given here. A pair of members is compared in the methods that have both. The methods disagree on it if two put it in opposite orders, each by more than any stated margin, and it's otherwise too close to tell if one is within that margin. Signs are counted likewise. A percentage is null where the mean size is within the margin. Agreement between methods doesn't show that they're right.", "quantities": [{"quantity": "Al 2p3/2 binding energy from the clean face's vacuum level, in eV", "methods_and_checks": ["Plane-wave PAW DFT in VASP 6.6.1, as the difference of total energies with and without a core hole, corrected on a surface for the hole's periodic images. Each functional takes the same structure, which r²SCAN+rVV10 in our DFT code relaxed, mostly from a learned potential's proposal. Each element's binding energies are tied to one measured line, so the functionals' agreement on their size shows little, and it's their changes between members that test them. The runs have a frozen core, and on our test molecules r²SCAN's 2p shifts of Al, Si, P and S were on average 6 to 7% larger than all-electron PySCF's, by up to 0.6 eV, and some metals' were off by as large a share or more. A small shift whose initial- and final-state parts nearly cancel can be off by a larger one. A member with unlike atoms of an element gives the sort that its note names. Unless the quantity names an element, that atom can be of another element from one member to the next, as the one that binds comes first. Outside metals each face has its own zero, its vacuum level, so a change of binding energy between faces includes that of their potentials, and spectra wouldn't show it as it stands. Members can differ in their site and coverage, and their own records have the known errors."], "members": [{"member": "AlN(10-10), with one NH₂ on each top Al and one H on each top N", "note": "2p3/2 of Al in AlBr2, bonded to 2 Br, and to 3 N of the surface; its sort is unchecked against measurements", "r²SCAN": 78.66, "HSE06": 78.61, "PBEsol": 78.38}, {"member": "hydroxylated α-Al₂O₃(0001), with 15.3 bridging OH per nm²", "note": "2p3/2 of Al in AlBr2, bonded to 2 Br, and to 3 O of the surface; its sort is unchecked against measurements", "r²SCAN": 78.64, "HSE06": 78.58, "PBEsol": 78.4}], "agreement": {"margin": 0.1, "all methods": {"on_each_member's_sign": {"agree": 2, "disagree": 0}, "on_each_pair's_order": {"agree": 0, "disagree": 0, "too_close_to_tell": 1}}, "HSE06 against r²SCAN": {"on_each_member's_sign": {"agree": 2, "disagree": 0}, "on_each_pair's_order": {"agree": 0, "disagree": 0, "too_close_to_tell": 1}, "mean_difference": -0.055, "mean_absolute_difference_as_percent_of_the_mean_size": 0.1, "mean_absolute_difference_in_changes_between_members_as_percent_of_their_mean_size": null}, "PBEsol against r²SCAN": {"on_each_member's_sign": {"agree": 2, "disagree": 0}, "on_each_pair's_order": {"agree": 0, "disagree": 0, "too_close_to_tell": 1}, "mean_difference": -0.26, "mean_absolute_difference_as_percent_of_the_mean_size": 0.3, "mean_absolute_difference_in_changes_between_members_as_percent_of_their_mean_size": null}}}, {"quantity": "Br 3d5/2 binding energy from the clean face's vacuum level, in eV", "methods_and_checks": ["Plane-wave PAW DFT in VASP 6.6.1, as the difference of total energies with and without a core hole, corrected on a surface for the hole's periodic images. Each functional takes the same structure, which r²SCAN+rVV10 in our DFT code relaxed, mostly from a learned potential's proposal. Each element's binding energies are tied to one measured line, so the functionals' agreement on their size shows little, and it's their changes between members that test them. The runs have a frozen core, and on our test molecules r²SCAN's 2p shifts of Al, Si, P and S were on average 6 to 7% larger than all-electron PySCF's, by up to 0.6 eV, and some metals' were off by as large a share or more. A small shift whose initial- and final-state parts nearly cancel can be off by a larger one. A member with unlike atoms of an element gives the sort that its note names. Unless the quantity names an element, that atom can be of another element from one member to the next, as the one that binds comes first. Outside metals each face has its own zero, its vacuum level, so a change of binding energy between faces includes that of their potentials, and spectra wouldn't show it as it stands. Members can differ in their site and coverage, and their own records have the known errors."], "members": [{"member": "AlN(10-10), with one NH₂ on each top Al and one H on each top N", "note": "3d5/2 of Br in AlBr2, bonded to Al; its sort is unchecked against measurements", "r²SCAN": 73.24, "HSE06": 73.23, "PBEsol": 73.27}, {"member": "hydroxylated α-Al₂O₃(0001), with 15.3 bridging OH per nm²", "note": "3d5/2 of Br in AlBr2, bonded to Al; its sort is unchecked against measurements", "r²SCAN": 72.55, "HSE06": 72.51, "PBEsol": 72.64}], "agreement": {"margin": 0.1, "all methods": {"on_each_member's_sign": {"agree": 2, "disagree": 0}, "on_each_pair's_order": {"agree": 1, "disagree": 0}}, "HSE06 against r²SCAN": {"on_each_member's_sign": {"agree": 2, "disagree": 0}, "on_each_pair's_order": {"agree": 1, "disagree": 0}, "mean_difference": -0.025, "mean_absolute_difference_as_percent_of_the_mean_size": 0.0, "mean_absolute_difference_in_changes_between_members_as_percent_of_their_mean_size": 4.3}, "PBEsol against r²SCAN": {"on_each_member's_sign": {"agree": 2, "disagree": 0}, "on_each_pair's_order": {"agree": 1, "disagree": 0}, "mean_difference": 0.06, "mean_absolute_difference_as_percent_of_the_mean_size": 0.1, "mean_absolute_difference_in_changes_between_members_as_percent_of_their_mean_size": 8.7}}}, {"quantity": "shift from the substrate's own line, of a surface atom that the species has changed, in eV", "methods_and_checks": ["Plane-wave PAW DFT in VASP 6.6.1, as the difference of total energies with and without a core hole, corrected on a surface for the hole's periodic images. Each functional takes the same structure, which r²SCAN+rVV10 in our DFT code relaxed, mostly from a learned potential's proposal. Each element's binding energies are tied to one measured line, so the functionals' agreement on their size shows little, and it's their changes between members that test them. The runs have a frozen core, and on our test molecules r²SCAN's 2p shifts of Al, Si, P and S were on average 6 to 7% larger than all-electron PySCF's, by up to 0.6 eV, and some metals' were off by as large a share or more. A small shift whose initial- and final-state parts nearly cancel can be off by a larger one. A member with unlike atoms of an element gives the sort that its note names. Unless the quantity names an element, that atom can be of another element from one member to the next, as the one that binds comes first. Outside metals each face has its own zero, its vacuum level, so a change of binding energy between faces includes that of their potentials, and spectra wouldn't show it as it stands. Members can differ in their site and coverage, and their own records have the known errors."], "members": [{"member": "AlN(10-10), with one NH₂ on each top Al and one H on each top N", "note": "1s of surface N bonded to 3 Al, and to Al of the species; its sort is unchecked against measurements", "r²SCAN": -0.11, "HSE06": -0.11, "PBEsol": -0.09}, {"member": "hydroxylated α-Al₂O₃(0001), with 15.3 bridging OH per nm²", "note": "1s of surface O bonded to 2 Al, and to Al of the species; its sort is unchecked against measurements", "r²SCAN": -0.12, "HSE06": -0.13, "PBEsol": -0.13}], "agreement": {"margin": 0.1, "all methods": {"on_each_member's_sign": {"agree": 1, "disagree": 0, "too_close_to_tell": 1}, "on_each_pair's_order": {"agree": 0, "disagree": 0, "too_close_to_tell": 1}}, "HSE06 against r²SCAN": {"on_each_member's_sign": {"agree": 2, "disagree": 0}, "on_each_pair's_order": {"agree": 0, "disagree": 0, "too_close_to_tell": 1}, "mean_difference": -0.005, "mean_absolute_difference_as_percent_of_the_mean_size": 4.3, "mean_absolute_difference_in_changes_between_members_as_percent_of_their_mean_size": null}, "PBEsol against r²SCAN": {"on_each_member's_sign": {"agree": 1, "disagree": 0, "too_close_to_tell": 1}, "on_each_pair's_order": {"agree": 0, "disagree": 0, "too_close_to_tell": 1}, "mean_difference": 0.005, "mean_absolute_difference_as_percent_of_the_mean_size": 13.0, "mean_absolute_difference_in_changes_between_members_as_percent_of_their_mean_size": null}}}]}